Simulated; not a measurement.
{"formula": "Sr2RhSnO6", "space_group": "P2_1/c", "property": "Bader charges", "method": {"name": "r²SCAN, with Bader's analysis of the density", "program": "our DFT code", "known_error": "In our tests on over 100 crystals, our DFT code's and VASP's mean charges of an element differed by 0.01 e in the median, and by about 0.3 e at most, in perchlorates, where our DFT code's match a calculation with all the electrons."}, "notes": ["A Bader charge is not an oxidation state: in a salt it's usually smaller, and in an alloy it also counts how the atoms share the space.", "Our own script averages the atoms' charges, and gives any maximum of the density on a bond between two like atoms of a non-metal or metalloid to those atoms.", "The values leave out spin–orbit coupling.", "The remaining notes are on the crystal's structure and ground state.", "The magnetic orders were compared without spin–orbit coupling, which is strong on Rh, and can change which is lowest.", "r²SCAN can choose the wrong magnetic order, or give one to a crystal that really has none."], "caution": "The crystal's structure or ground state is in some doubt; see the notes after the results.", "structure": {"cell": {"a": 5.66, "b": 5.637, "c": 9.79, "beta": 125.53}, "sites": [["Sr", "4e", 0.2453, 0.0278, 0.7499], ["Rh", "2a", 0, 0, 0], ["Sn", "2d", 0.5, 0, 0.5], ["O", "4e", 0.1787, 0.2189, 0.4692], ["O", "4e", 0.2484, 0.7153, 0.4642], ["O", "4e", 0.3097, 0.0087, 0.2461]], "relaxed_in": "r²SCAN", "starting_structure": "a calculated one from the Alexandria database"}, "values": {"mean_charges_e": {"Sr": 1.63, "Rh": 1.65, "Sn": 2.56, "O": -1.24}, "mean_basin_volumes_Å3": {"Sr": 15.6, "Rh": 10.8, "Sn": 9.5, "O": 12.6}}, "ground_state": {"method": "r²SCAN", "program": "our DFT code", "energy_above_hull_meV_per_atom": 43, "magnetic_order": "antiferromagnetic"}, "notes_on_the_results": {"notes": ["The remaining notes are on the crystal's structure and ground state.", "The ground state's band edges weren't searched for again with spin–orbit coupling, so its gap with that may be too wide.", "Without a U, the gap in r²SCAN of a compound with moments on an open d shell can be several times too narrow."]}, "run_times": {"this_property": ["Our DFT code, r²SCAN single point with Bader charges (40 atoms, 200 k-points, spin-polarised): 2.2 min on 16 vCPUs (AMD EPYC)."]}}